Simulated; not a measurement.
{"formula": "U2NpN6", "space_group": "C2/m", "property": "band gap", "method": {"name": "HSE06, without phonons or spin–orbit coupling", "program": "dft", "known_error": "We have no test on such magnets, and in our tests on four magnetic dioxides of actinides HSE06 missed the measured gap by 0.3 eV on average."}, "notes": ["The least direct gap is taken within one spin.", "HSE06's band edges were sought on its k-mesh, at points where the ground state's bands lie at or near their edges, and where its own levels pointed to a narrower gap. So a place that symmetry doesn't fix is usually taken from those bands, and is only rough.", "HSE06 with spin–orbit coupling isn't set up here for magnets.", "Coordinates of k are in the reciprocal axes of the conventional cell.", "The remaining notes are on the crystal's structure and ground state.", "A partly filled 5f shell has several states in r²SCAN, and a calculation can end in one that is up to 0.1 eV per atom above the lowest, with another gap and another ranking of the magnetic orders. An order of the 5f electrons can distort a crystal far more here than it really does: in our tests it strained a cubic one by 3.5%. In our tests against measurement, r²SCAN bound U₂N₃ too strongly, by 0.12 to 0.15 eV per atom, though it had UN's formation energy right.", "The ground state's moments on neptunium are the spins alone, without the orbital moments that spin–orbit coupling brings. The real moments on neptunium, and their order, may be quite different, or they may vanish.", "r²SCAN puts the filled 5f levels of neptunium too high and the empty ones too low, so the real gap may be much wider than r²SCAN's.", "The ground state's two gaps alone don't show whether spin–orbit coupling has inverted the bands.", "r²SCAN can choose the wrong magnetic order, or give one to a crystal that really has none."], "structure": {"cell": {"a": 12.169, "b": 3.73, "c": 5.275, "beta": 113.74}, "sites": [["U", "4i", 0.3341, 0, 0.3379], ["Np", "2a", 0, 0, 0], ["N", "4i", 0.1612, 0, 0.9378], ["N", "4i", 0.1728, 0, 0.4506], ["N", "4i", 0.4922, 0, 0.7422]], "relaxed_in": "r²SCAN", "starting_structure": "a calculated one from the Alexandria database"}, "values": {"band_gap_eV": 1.02, "gap_type": "indirect", "valence_top_at": "near k = (0.91, 0.15, 0.03)", "conduction_bottom_at": "near k = (1, 0.44, −0.5)", "least_direct_gap_eV": 1.42, "least_direct_gap_at": "zone-boundary point k = (0.5, 0.5, −0.5)", "band_gap_with_spin_orbit_eV": null}, "ground_state": {"method": "r²SCAN", "program": "dft", "energy_above_hull_meV_per_atom": 59, "band_gap_eV": 0.15, "band_gap_with_spin_orbit_eV": 0.08, "magnetic_order": "ferromagnetic"}, "notes_on_the_results": {"notes": ["Both edges belong to the majority spin.", "Spin–orbit coupling, which is left out, splits the 5f bands of uranium and neptunium, and may change this gap markedly.", "The remaining notes are on the crystal's structure and ground state.", "The crystal's relaxation began in space group Immm with 9 atoms in the primitive cell, and didn't keep that symmetry."]}, "run_times": {"this_property": ["HSE06 single point with band energies, 3 runs (9 atoms, 72 k-points, spin-polarised): from 51 s (bands at 1 k-point) to 3.8 min (bands at 4 k-points) on 16 vCPUs, summing to 7.5 min.", "PBEsol+U single point, 2 runs (9 atoms, 36 k-points, spin-polarised): 21 to 33 s each on 4 vCPUs (Intel Xeon).", "PBEsol+U search for the lowest filling of the orbitals (9 atoms, 36 k-points, spin-polarised, light settings): 92 s on 4 vCPUs (Intel Xeon).", "Together these used 2.2 vCPU-hours."]}}